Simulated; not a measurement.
{"formula": "CuNiF4", "space_group": "P2_1/c", "property": "magnetic ordering temperature, exchange couplings and magnons", "method": {"name": "r²SCAN+U (U = 3 eV on Cu and 2.4 eV on Ni) fit to collinear orders' energies, with a classical Monte Carlo", "program": "The DFT code and UppASD 6.0.2", "known_error": "On oxides and fluorides with a U it was mostly too low, and came within a quarter of the measured ordering temperature for 7 of 9 in our first test but only 1 of 11 in a second, where it gave 0.1 to 2 times the measured one, and it was far too high for a ferromagnetic iodide."}, "notes": ["The couplings are from the energies of collinear orders, with the relaxed crystal held. 27 runs were made, in cells of up to 24 atoms. The k-meshes have 36 to 72 points.", "The Curie–Weiss temperature is much rougher than an ordering temperature, and can have the wrong sign where couplings compete.", "With a U the couplings and magnons may still be too strong. Classical spins order too low, which can hide that in the temperature.", "The remaining notes are on the crystal's structure and ground state.", "In our tests on five chlorides and bromides, the gap in r²SCAN with a U was up to 1.5 eV too narrow. We have tested no fluoride, whose gap may be several eV too narrow.", "r²SCAN+U can choose the wrong magnetic order, or give one to a crystal that really has none.", "Where Cu is beyond divalent, the gap and the moments can be false: r²SCAN with a U gave both to LaCuO₃, whose films are paramagnetic metals (Wang et al., arXiv:2504.07369, 2025)."], "structure": {"cell": {"a": 5.489, "b": 4.601, "c": 5.678, "beta": 110.64}, "sites": [["Cu", "2a", 0, 0, 0], ["Ni", "2d", 0.5, 0, 0.5], ["F", "4e", 0.1594, 0.2061, 0.3758], ["F", "4e", 0.3461, 0.6972, 0.6622]], "relaxed_in": "r²SCAN+U (U = 3 eV on Cu and 2.4 eV on Ni)", "starting_structure": "a guess, made by putting other elements into another crystal's structure, and relaxing or resizing it with learned potentials"}, "values": {"neel_temperature_K": null}, "ground_state": {"method": "r²SCAN+U", "program": "dft", "energy_above_hull_meV_per_atom": 1, "magnetic_order": "antiferromagnetic"}, "notes_on_the_results": {"notes": ["Without a U, this fit gave KCuF₃ five times its measured temperature, so with spins on Cu none of the figures below is given as a value.", "They are fitted to E = −Σ J e·e over pairs of unit vectors, so a positive J favours parallel spins. There are 16 couplings, out to 5.8 Å, which take in those of longer bonds. Of the couplings, 8 are too small to tell from none, and taken as none. The fit has no separate term for one bond within that reach. The fit misses the energies by 0.03 meV per spin, where those energies span 21 meV per spin. The spins are Cu 1.0 and Ni 2.0 μB, by the orders' net moments.", "The chief couplings in meV, each with the first atom's number of such neighbours and how their spins lie: Cu–Ni +0.98 (2 at 3.18 Å, parallel), −5.34 (2 at 3.58 Å, opposed), −2.39 (2 at 3.58 Å, opposed), −0.45 (2 at 4.59 Å, parallel), −0.59 (2 at 5.59 Å, parallel); Cu–Cu +0.07 (4 at 3.65 Å, opposed), −0.21 (2 at 5.49 Å, parallel); Ni–Ni −2.59 (4 at 3.65 Å, opposed).", "All of one atom's couplings add up to: Cu +14.7, Ni +25.7 meV. In such a sum each counts as positive where it favours this order. In the model, parallel spins lie 21 meV per spin above this order, with the structure held.", "In the model this order is stable against every small turn, so no spiral, canting or other order lies lower.", "In a classical Monte Carlo (UppASD) it orders at 56 K, against 82 K in mean field. The Curie–Weiss temperature is −80 K.", "Magnons, by UppASD's linear spin-wave theory without anisotropy: their band is 32 meV wide, and long waves travel at 9.3 km/s in the fastest direction and 5.3 in the slowest.", "With the same couplings, quantum spins that all had one S would have mean-field and Curie–Weiss temperatures (S + 1)/S times as large as these classical ones. But the model's moments differ in size, and if the real spins do too, no such factor holds."]}, "run_times": {"this_property": ["r²SCAN+U single point, 25 runs (spin-polarised): from 15 s (12 atoms, 72 k-points) to 59 s (24 atoms, 40 k-points) on 4 vCPUs (AMD EPYC), summing to 15 min.", "r²SCAN+U single point, 2 runs (24 atoms, 45 k-points, spin-polarised): 13 to 16 s each on 16 vCPUs (AMD EPYC).", "UppASD, classical Heisenberg Monte Carlo temperature scan with the model's ground state and spin waves (4 spins and 30 couplings per cell, supercells of some thousands of spins): 20 s on 16 vCPUs (AMD EPYC).", "Together these used 74 vCPU-minutes."]}}